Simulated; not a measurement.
{"formula": "Ti3Al0.25Ga0.75", "space_group": "P6_3/mmc", "property": "random alloy", "of": {"alloy": "Ti3Al1-xGax", "x": 0.75}, "method": {"name": "r²SCAN on a special quasirandom cell of 64 atoms, at 0 K and without the entropy of mixing", "program": "The DFT code, and icet 4.0 for the arrangement", "known_error": "We have no test on such alloys, and in our tests on eight alloys of two metals, the mixing energy missed the measured or fitted one by 17 meV per atom on average, and by 48 in Cu–Au."}, "notes": ["Neither end member was found to have moments, and the cell was calculated without spin.", "The cell holds only 4 Al atoms, so it is a rough stand-in for a random alloy.", "The distances are means over each shared site's 12 nearest atoms.", "The formation energy is relative to ω-Ti (lower in r²SCAN than its usual form), α-Ga and fcc Al."], "structure": {"cell": {"a": 5.701, "c": 4.622}, "sites": [["Ti", "6h", 0.8295, 0.659, 0.25], [{"Al": 0.25, "Ga": 0.75}, "2c", "1/3", "2/3", 0.25]], "relaxed_in": "r²SCAN", "starting_structure": "one between the relaxed Ti3Al and Ti3Ga, both begun in the structure of Ti3Al, which is a calculated one from the Materials Project"}, "values": {"mixing_energy_meV_per_atom": 0.6, "interaction_parameter_eV_per_shared_site": 0.013, "formation_energy_eV_per_atom": -0.333, "density_g_per_cm3": 5.17, "volume_Å3_per_atom": 16.26, "volume_above_vegards_law_percent": 0.0, "mean_nearest_neighbour_distances_Å": {"Ti–Al": 2.84, "Ti–Ga": 2.83}}, "ground_state": {"method": "r²SCAN", "program": "dft", "energy_above_hull_meV_per_atom": 1}, "notes_on_the_results": {"notes": ["The mixing energy takes the end members on the cell's own k-points, and would be 0.5 meV per atom with them on their usual meshes. In our tests on small cells of metals, the k-points left errors of up to 4 meV per atom in the mixing energy.", "The structure is the supercell's average, in Ti3Al's symmetry, and the atoms lie up to 0.01 Å from its sites. A learned potential took the relaxation's first steps, and DFT finished it.", "Another structure of this formula, one from Alexandria in space group P4/mmm, lies 15 meV per atom above the crystal."]}, "run_times": {"this_property": ["r²SCAN single point, 5 runs (8 atoms): from 6 s (288 k-points, light settings) to 14 s (288 k-points, spin-polarised, light settings) on 4 vCPUs (AMD EPYC), summing to 48 s.", "r²SCAN relaxation (8 atoms, 392 k-points, 5 steps): 15 s on 4 vCPUs (AMD EPYC).", "r²SCAN single point with band energies (8 atoms, 441 k-points, bands at 152 k-points): 14 s on 4 vCPUs (AMD EPYC).", "The learned potential PET-MAD, first guess at the structure, which DFT may not use (8 atoms): 9 s on 4 vCPUs (AMD EPYC).", "r²SCAN single point, 7 runs (8 atoms): from 8 s (288 k-points, light settings) to 86 s (960 k-points) on 4 vCPUs (Intel Xeon), summing to 3.9 min.", "r²SCAN single point (64 atoms, 120 k-points): 6.1 min on 16 vCPUs (Intel Xeon).", "r²SCAN relaxation (8 atoms, 392 k-points, 5 steps): 19 s on 4 vCPUs (Intel Xeon).", "r²SCAN relaxation (64 atoms, 4×4×4 k-mesh, 4 steps): 5.0 min on 16 vCPUs (Intel Xeon).", "r²SCAN single point with band energies (8 atoms, 441 k-points, bands at 152 k-points): 16 s on 4 vCPUs (Intel Xeon).", "The learned potential PET-MAD, relaxations of the shaken end members, with the choice of their supercell (64 atoms): 39 s on 4 vCPUs (AMD EPYC).", "icet and the learned potential PET-MAD, search for a special quasirandom structure, and its relaxation to start DFT from (64 atoms): 26 s on 4 vCPUs (AMD EPYC).", "Together these used 3.4 vCPU-hours.", "Its runs, timed or not, include those on its pure end members."]}}